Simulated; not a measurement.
{"series": "CH3C(CH2)N* → CH3C(CH)N* + H*, on the clean faces of conductors", "what_changes": "the face", "about": "These values are gathered from the members' own records, and the series may have further members that aren't given here. A pair of members is compared in the methods that have both. The methods disagree on it if two put it in opposite orders, each by more than any stated margin, and it's otherwise too close to tell if one is within that margin. Signs are counted likewise. A percentage is null where the mean size is within the margin. Agreement between methods doesn't show that they're right.", "quantities": [{"quantity": "the reaction's energy, in eV", "methods_and_checks": ["Plane-wave PAW DFT. rev-vdW-DF2 made the structures and vibrations, from starts that learned potentials proposed, and r²SCAN+rVV10, optB88-vdW and RPBE are single points on those structures. optB88-vdW is close kin to rev-vdW-DF2, so their agreement shows little, and RPBE has no dispersion, so it binds large fragments too weakly. A star marks what is adsorbed. Each fragment is alone in its cell on a clean face, where a film that grows is crowded and rough. Energies are electronic, with no zero-point energy unless they say so. Against 9 binding energies of H, O and small molecules on Ru, Rh and Ir, derived from measurements, the mean absolute error was 0.33 eV (29% of the mean size) in rev-vdW-DF2, 0.49 (43%) in r²SCAN+rVV10, 0.33 (29%) in optB88-vdW and 0.29 (25%) in RPBE. In rev-vdW-DF2, all of them were too strong. RPBE's error is mostly that of NH₃ and two alkanes, which it binds too weakly or not at all. In rev-vdW-DF2, 7 differences between them of over 0.2 eV (0.61 on average) were 25% off, and 100% had the right sign. So rev-vdW-DF2 missed our pass mark (0.2 eV and 25%, with differences under 50% off and 85% right in sign). Trends between faces are barely tested. No measured case had a halogen, a precursor or a large ligand, or was on Mo or a compound."], "members": [{"member": "Al₃Ta(110)", "rev-vdW-DF2": 0.36, "r²SCAN+rVV10": 0.41, "optB88-vdW": 0.39, "RPBE": 0.39}, {"member": "Co(0001)", "rev-vdW-DF2": -0.01, "r²SCAN+rVV10": 0.15, "optB88-vdW": 0.02, "RPBE": 0.08}, {"member": "CoSi(100)", "note": "CH3C(CH2)N* has a moment, but r²SCAN+rVV10 would make the whole slab a magnet. So that method ran without spin, and its energy includes rev-vdW-DF2's change with spin, of -0.01 eV.", "rev-vdW-DF2": 0.1, "r²SCAN+rVV10": 0.07, "optB88-vdW": 0.16, "RPBE": 0.31}, {"member": "Mo(110)", "rev-vdW-DF2": -0.41, "r²SCAN+rVV10": -0.47, "optB88-vdW": -0.41, "RPBE": -0.39}, {"member": "Mo(111)", "rev-vdW-DF2": -0.63, "r²SCAN+rVV10": -0.7, "optB88-vdW": -0.63, "RPBE": -0.61}, {"member": "Mo(321)", "rev-vdW-DF2": -0.55, "r²SCAN+rVV10": -0.62, "optB88-vdW": -0.61, "RPBE": -0.68}, {"member": "Mo₃Si(110)", "rev-vdW-DF2": 0.11, "r²SCAN+rVV10": 0.07, "optB88-vdW": 0.18, "RPBE": 0.23}, {"member": "Ni(111)", "rev-vdW-DF2": -0.03, "r²SCAN+rVV10": -0.07, "optB88-vdW": 0.07, "RPBE": 0.09}, {"member": "NiAl(110)", "rev-vdW-DF2": 0.14, "r²SCAN+rVV10": -0.02, "optB88-vdW": 0.24, "RPBE": 0.21}, {"member": "NiSi(010)", "rev-vdW-DF2": 0.14, "r²SCAN+rVV10": 0.01, "optB88-vdW": 0.17, "RPBE": 0.19}, {"member": "W(110)", "rev-vdW-DF2": -0.54, "r²SCAN+rVV10": -0.64, "optB88-vdW": -0.54, "RPBE": -0.55}, {"member": "hexagonal MoSi₂(10-11)", "rev-vdW-DF2": -0.26, "r²SCAN+rVV10": -0.39, "optB88-vdW": -0.22, "RPBE": 0.01}, {"member": "θ-CuAl₂(101)", "note": "CH3C(CH)N* moves an atom of the slab by 0.76 Å, so it doesn't simply lie on the face as that was cut.", "rev-vdW-DF2": -0.11, "r²SCAN+rVV10": -0.16, "optB88-vdW": -0.14, "RPBE": 0.1}], "agreement": {"margin": 0.05, "all methods but RPBE": {"on_each_member's_sign": {"agree": 9, "disagree": 1, "too_close_to_tell": 3}, "on_each_pair's_order": {"agree": 64, "disagree": 6, "too_close_to_tell": 8}}, "all methods": {"on_each_member's_sign": {"agree": 7, "disagree": 2, "too_close_to_tell": 4}, "on_each_pair's_order": {"agree": 62, "disagree": 7, "too_close_to_tell": 9}}, "r²SCAN+rVV10 against rev-vdW-DF2": {"on_each_member's_sign": {"agree": 9, "disagree": 0, "too_close_to_tell": 4}, "on_each_pair's_order": {"agree": 65, "disagree": 4, "too_close_to_tell": 9}, "mean_difference": -0.0515, "mean_absolute_difference_as_percent_of_the_mean_size": 32.2, "mean_absolute_difference_in_changes_between_members_as_percent_of_their_mean_size": 24.0}, "optB88-vdW against rev-vdW-DF2": {"on_each_member's_sign": {"agree": 11, "disagree": 0, "too_close_to_tell": 2}, "on_each_pair's_order": {"agree": 69, "disagree": 0, "too_close_to_tell": 9}, "mean_difference": 0.0285, "mean_absolute_difference_as_percent_of_the_mean_size": 16.2, "mean_absolute_difference_in_changes_between_members_as_percent_of_their_mean_size": 14.8}, "RPBE against rev-vdW-DF2": {"on_each_member's_sign": {"agree": 9, "disagree": 1, "too_close_to_tell": 3}, "on_each_pair's_order": {"agree": 67, "disagree": 1, "too_close_to_tell": 10}, "mean_difference": 0.0823, "mean_absolute_difference_as_percent_of_the_mean_size": 39.8, "mean_absolute_difference_in_changes_between_members_as_percent_of_their_mean_size": 33.0}}}, {"quantity": "the barrier, as the rise from the reactants to the highest of them, the top and the products, in eV", "methods_and_checks": ["Plane-wave PAW DFT. rev-vdW-DF2 made the structures and vibrations, from starts that learned potentials proposed, and r²SCAN+rVV10, optB88-vdW and RPBE are single points on those structures. optB88-vdW is close kin to rev-vdW-DF2, so their agreement shows little, and RPBE has no dispersion, so it binds large fragments too weakly. A star marks what is adsorbed. Each fragment is alone in its cell on a clean face, where a film that grows is crowded and rough. Energies are electronic, with no zero-point energy unless they say so. Against 15 barriers of small molecules on Ru, Rh, Ir and NiAl, derived from measurements (three are those of functionals that match molecular beams, one of them RPBE), the mean absolute error was 0.41 eV (46% of the mean size) in rev-vdW-DF2, 0.50 (55%) in r²SCAN+rVV10, 0.35 (39%) in optB88-vdW and 0.16 (18%) in RPBE. On average rev-vdW-DF2 put the 7 from the gas 0.56 eV (77%) too low, the 5 splittings on the surface 0.29 eV (31%) too low and the 3 recombinations 0.28 eV (22%) too high. In rev-vdW-DF2, 29 differences between them of over 0.2 eV (0.87 on average) were 58% off, and 86% had the right sign. So rev-vdW-DF2 missed our pass mark (0.2 eV and 25%, with differences under 50% off and 85% right in sign). RPBE met it. Trends between faces are barely tested. No measured case had a halogen, a precursor or a large ligand, or was on Mo or a silicide."], "members": [{"member": "Al₃Ta(110)", "rev-vdW-DF2": 1.36, "r²SCAN+rVV10": 1.47, "optB88-vdW": 1.4, "RPBE": 1.4}, {"member": "Co(0001)", "rev-vdW-DF2": 0.48, "r²SCAN+rVV10": 0.71, "optB88-vdW": 0.53, "RPBE": 0.58}, {"member": "CoSi(100)", "note": "CH3C(CH2)N* has a moment, but r²SCAN+rVV10 would make the whole slab a magnet. So that method ran without spin, and its energy includes rev-vdW-DF2's change with spin, of -0.01 eV.", "rev-vdW-DF2": 0.61, "r²SCAN+rVV10": 0.6, "optB88-vdW": 0.68, "RPBE": 0.81}, {"member": "Mo(110)", "rev-vdW-DF2": 0.45, "r²SCAN+rVV10": 0.46, "optB88-vdW": 0.48, "RPBE": 0.47}, {"member": "Mo(111)", "rev-vdW-DF2": 0.26, "r²SCAN+rVV10": 0.28, "optB88-vdW": 0.3, "RPBE": 0.31}, {"member": "Mo(321)", "rev-vdW-DF2": 0.48, "r²SCAN+rVV10": 0.52, "optB88-vdW": 0.5, "RPBE": 0.46}, {"member": "Mo₃Si(110)", "rev-vdW-DF2": 0.89, "r²SCAN+rVV10": 0.94, "optB88-vdW": 0.99, "RPBE": 0.98}, {"member": "Ni(111)", "rev-vdW-DF2": 0.54, "r²SCAN+rVV10": 0.46, "optB88-vdW": 0.65, "RPBE": 0.66}, {"member": "NiAl(110)", "rev-vdW-DF2": 0.68, "r²SCAN+rVV10": 0.58, "optB88-vdW": 0.78, "RPBE": 0.76}, {"member": "NiSi(010)", "rev-vdW-DF2": 1.15, "r²SCAN+rVV10": 1.27, "optB88-vdW": 1.23, "RPBE": 1.23}, {"member": "W(110)", "rev-vdW-DF2": 0.35, "r²SCAN+rVV10": 0.35, "optB88-vdW": 0.39, "RPBE": 0.37}, {"member": "hexagonal MoSi₂(10-11)", "rev-vdW-DF2": 0.91, "r²SCAN+rVV10": 0.86, "optB88-vdW": 1.0, "RPBE": 1.15}, {"member": "θ-CuAl₂(101)", "note": "CH3C(CH)N* moves an atom of the slab by 0.76 Å, so it doesn't simply lie on the face as that was cut. The top moves an atom of the slab by 0.83 Å, so it doesn't simply lie on the face as that was cut.", "rev-vdW-DF2": 1.02, "r²SCAN+rVV10": 1.1, "optB88-vdW": 1.04, "RPBE": 1.33}], "agreement": {"margin": 0.05, "all methods but RPBE": {"on_each_member's_sign": {"agree": 13, "disagree": 0}, "on_each_pair's_order": {"agree": 65, "disagree": 4, "too_close_to_tell": 9}}, "all methods": {"on_each_member's_sign": {"agree": 13, "disagree": 0}, "on_each_pair's_order": {"agree": 64, "disagree": 6, "too_close_to_tell": 8}}, "r²SCAN+rVV10 against rev-vdW-DF2": {"on_each_member's_sign": {"agree": 13, "disagree": 0}, "on_each_pair's_order": {"agree": 68, "disagree": 4, "too_close_to_tell": 6}, "mean_difference": 0.0323, "mean_absolute_difference_as_percent_of_the_mean_size": 9.8, "mean_absolute_difference_in_changes_between_members_as_percent_of_their_mean_size": 26.6}, "optB88-vdW against rev-vdW-DF2": {"on_each_member's_sign": {"agree": 13, "disagree": 0}, "on_each_pair's_order": {"agree": 71, "disagree": 0, "too_close_to_tell": 7}, "mean_difference": 0.0608, "mean_absolute_difference_as_percent_of_the_mean_size": 8.6, "mean_absolute_difference_in_changes_between_members_as_percent_of_their_mean_size": 9.8}, "RPBE against rev-vdW-DF2": {"on_each_member's_sign": {"agree": 13, "disagree": 0}, "on_each_pair's_order": {"agree": 72, "disagree": 1, "too_close_to_tell": 5}, "mean_difference": 0.102, "mean_absolute_difference_as_percent_of_the_mean_size": 14.9, "mean_absolute_difference_in_changes_between_members_as_percent_of_their_mean_size": 27.4}}}]}